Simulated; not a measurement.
{"formula": "SmP3O9", "space_group": "C222_1", "property": "band gap", "method": {"name": "HSE06, without phonons or spin–orbit coupling", "program": "our DFT code"}, "notes": ["Real 4f levels can lie within the gap, and absorb light below it.", "Coordinates of k are in the reciprocal axes of the conventional cell.", "The remaining notes are on the crystal's structure and ground state.", "Sm is calculated as trivalent, with its 4f electrons held in the core, so their moment and levels are left out. Its PAW file is pslibrary's, regenerated with an added f projector that was set by agreement with VASP.", "Sm's empty 4f level may really lie below the conduction band, and narrow the gap."], "caution": "The crystal's structure or ground state is in some doubt; see the notes after the results.", "structure": {"cell": {"a": 8.483, "b": 11.118, "c": 7.249}, "sites": [["Sm", "4a", 0.1226, 0, 0], ["P", "4a", 0.7491, 0, 0], ["P", "8c", 0.0117, 0.3246, 0.545], ["O", "4b", 0, 0.6243, 0.25], ["O", "8c", 0.0183, 0.1937, 0.9618], ["O", "8c", 0.1379, 0.3906, 0.0462], ["O", "8c", 0.152, 0.0205, 0.3306], ["O", "8c", 0.158, 0.3733, 0.462]], "relaxed_in": "r²SCAN", "starting_structure": "a calculated one from the Materials Project"}, "values": {"band_gap_eV": 7.53, "gap_type": "direct", "valence_top_at": "Γ", "conduction_bottom_at": "Γ", "least_direct_gap_eV": 7.53}, "ground_state": {"method": "r²SCAN", "program": "our DFT code", "energy_above_hull_meV_per_atom": 0, "band_gap_eV": 6.34, "magnetic_order_without_4f_moments": "none"}, "notes_on_the_results": {"notes": ["The valence bands are as high at the zone-boundary point k = (0, 0, 0.5), to within 0.01 eV.", "The remaining notes are on the crystal's structure and ground state.", "Learned potentials relaxed some other structures of this formula and put them higher, and DFT didn't calculate them, so one may still be lower."], "on_the_method": {"known_error": "In our tests on 19 crystals other than halides to which it gave over 6 eV, HSE06 missed the measured gap, mostly an edge of absorption, by 0.65 eV on average, and was usually too narrow."}}, "run_times": {"this_property": ["Our DFT code, HSE06 single point with band energies (26 atoms, 3×3×3 k-mesh, bands at 5 k-points): 5.3 min on 16 vCPUs (Intel Xeon)."]}}